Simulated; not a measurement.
{"formula": "Mg7In2Ga2", "space_group": "C2/m", "property": "Bader charges", "method": {"name": "r²SCAN, with Bader's analysis of the density", "program": "our DFT code", "known_error": "In our tests on over 100 crystals, our DFT code's and VASP's mean charges of an element differed by 0.01 e in the median, and by about 0.3 e at most, in perchlorates, where our DFT code's match a calculation with all the electrons."}, "notes": ["Sites are numbered by element in the order of the structure's list, and are given only where an element's atoms differ by 0.05 e or more.", "A Bader charge is not an oxidation state: in a salt it's usually smaller, and in an alloy it also counts how the atoms share the space.", "Our own script averages the atoms' charges, and gives any maximum of the density on a bond between two like atoms of a non-metal or metalloid to those atoms.", "Electrons between the atoms, as in an electride, count as an atom's unless the density has a maximum there."], "values": {"mean_charges_e": {"Mg": 1.23, "In": -1.37, "Ga": -2.94}, "charges_of_unlike_sites_e": {"Mg1": 1.01, "Mg2": 1.18, "Mg3": 1.31}, "mean_basin_volumes_Å3": {"Mg": 10.2, "In": 38.1, "Ga": 45.9}}, "structure": {"cell": {"a": 6.968, "b": 8.524, "c": 8.458, "beta": 107.35}, "sites": [["Mg", "2a", 0, 0, 0], ["Mg", "4i", 0.1173, 0, 0.3731], ["Mg", "8j", 0.2126, 0.3117, 0.1673], ["In", "4h", 0, 0.303, 0.5], ["Ga", "4i", 0.3957, 0, 0.1851]], "relaxed_in": "r²SCAN", "starting_structure": "a calculated one from the Alexandria database"}, "ground_state": {"method": "r²SCAN", "program": "our DFT code", "energy_above_hull_meV_per_atom": 71, "magnetic_order": "none"}, "run_times": {"this_property": ["Our DFT code, r²SCAN single point with Bader charges (11 atoms, 360 k-points): 22 s on 16 vCPUs (AMD EPYC)."]}}